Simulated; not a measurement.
{"formula": "CsYZnSe3", "space_group": "Cmcm", "property": "the gap and the moments in a hybrid functional", "method": {"name": "a hybrid functional, starting from the crystal as relaxed in r²SCAN+rVV10", "program": "dft", "settings": {"hybrid": "PBE0"}, "run_in": "PBE0", "as_run": ["The DFT code calculated the crystal as relaxed in r²SCAN+rVV10, with no atom moved, in PBE0, which has 25% exact exchange at every range, with the rest of exchange and correlation from PBE."], "in_general": "Bands and any moments are made self-consistent in the hybrid from the ground state's magnetic order, with atoms held and without spin–orbit coupling. The less a crystal screens, the more exact exchange it needs. In our tests against 125 nonmagnetic solids' measured gaps, HSE06 was mostly nearer where PBE0 gave under 5 eV, which averaged 0.5 too wide. PBE0 was nearer above. Beyond 6.5 eV both fell short. The DFT code gives the levels and the moments, and our own scripts find the band edges among them."}, "notes": ["The DFT code calculated the crystal as relaxed in r²SCAN+rVV10, with no atom moved, in PBE0, which has 25% exact exchange at every range, with the rest of exchange and correlation from PBE."], "values": {"band_gap_by_PBE0_in_eV": 3.74}, "structure": {"cell": {"a": 4.129, "b": 15.784, "c": 10.908}, "sites": [["Cs", "4c", 0, 0.2589, 0.25], ["Y", "4a", 0, 0, 0], ["Zn", "4c", 0, 0.5409, 0.25], ["Se", "4c", 0, 0.946, 0.25], ["Se", "8f", 0, 0.3807, 0.5587]], "relaxed_in": "r²SCAN+rVV10", "starting_structure": "a measured one from the Crystallography Open Database"}, "notes_on_the_results": {"notes": ["Band gap (PBE0): 3.74 eV, indirect, from Γ to the zone-boundary point k = (0, 1, 0). The least direct gap is 3.80 eV, at Γ. r²SCAN+rVV10's own gap is 2.55 eV, and its least direct gap is 2.60 eV. Here k is in the reciprocal axes of the conventional cell."]}, "run_times": {"this_calculation": ["PBE0 single point with band energies (12 atoms, 48 k-points, bands at 1 k-point): 36 s on 16 vCPUs (AMD EPYC)."]}}